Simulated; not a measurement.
{"formula": "CaPt2Si", "space_group": "Pnma", "property": "optical response and colour of a metal", "method": {"name": "r²SCAN", "program": "dft", "known_error": "In our tests on 21 metals, its reflectance near 633 nm missed the measured one by 4 percentage points in the median, but by 19 to 28 in copper, TiN and AuAl₂, and in an earlier test by 38 in VN."}, "notes": ["The spectrum is that of independent particles, without local fields or spin–orbit coupling. The free electrons' damping isn't calculated, but taken as 0.1 eV. The transitions between bands are smeared by 0.1 eV, and their lifetimes, which would smooth peaks and dips, are left out.", "A reflectance is a flat surface's at normal incidence, and the colour is that of its mirror reflection in daylight. They and ε are means over polarisations. The film is free-standing and has that mean ε, and the sunlight is AM1.5G. The sphere is far smaller than the wavelength, and a value for a range is a mean over photon energy.", "The lowest plasmon is taken as the first energy at which ε₁ rises through zero with an ε₂ under 2, or under 5 if that zero is sharp. The strongest peak of energy loss can lie far higher. Over 8 eV ε₁ often grazes zero, so the plasmon can be many eV wide, and another zero could have counted. Its energy hasn't been tested against measurement."], "structure": {"cell": {"a": 7.37, "b": 6.885, "c": 5.514}, "sites": [["Ca", "4c", 0.0222, 0.25, 0.1258], ["Pt", "8d", 0.1697, 0.0528, 0.6042], ["Si", "4c", 0.3748, 0.25, 0.8741]], "relaxed_in": "r²SCAN", "starting_structure": "a calculated one from the Alexandria database"}, "values": {"unscreened_plasma_energy_of_free_electrons_eV": 3.76, "least_unscreened_plasma_energy_over_polarisations_eV": 3.25, "polarisation_of_plasmon_and_onset": "along b", "lowest_plasmon_eV": 14.73, "interband_onset_eV": null, "reflectance_percent": {"450 nm": 48, "550 nm": 47, "633 nm": 50, "650 nm": 50}, "permittivity_at_633_nm": {"ε1": 0.96, "ε2": 16}, "interband_ε2": {"0.5 eV": 39, "0.75 eV": 35, "1 eV": 26, "1.25 eV": 20, "1.5 eV": 20, "2 eV": 15, "3 eV": 11, "5 eV": 6.0}, "colour_CIELAB": {"L*": 74, "a*": 1, "b*": 0, "C*": 1}, "sunlight_absorbed_by_an_opaque_piece_percent": 47, "daylight_through_a_10_nm_film_percent": 29, "width_of_hyperbolic_range_eV": 0.0, "absorption_of_a_small_sphere_in_water_um2_per_um3": {"400 to 700 nm": 17, "700 to 1350 nm": 6.4}, "mean_interband_ε2_from_800_to_2500_nm": 27}, "ground_state": {"method": "r²SCAN", "program": "dft", "energy_above_hull_meV_per_atom": 50, "magnetic_order": "none"}, "notes_on_the_results": {"notes": ["The free electrons' plasma energy is 3.76 eV (3.2 along a, 4.3 along b and 3.7 along c). The plasmon is given for light polarised along b, where the crystal conducts best. That polarisation's ε₁ first rises through zero at 2.41 eV, but with an ε₂ of 12 that is too damped to count as a plasmon. The lowest zero that is sharp, or has little loss, is the plasmon at 14.73 eV.", "For light polarised along b, the ε₂ of the transitions between bands is already over 1 at 0.3 eV, the lowest energy that is looked at, so no onset is given. A clear window, in which it stays under 1 just above the plasmon, is looked for only where the plasmon lies under 5 eV.", "At 633 nm, by axis, ε is 6.8 + 15i along a, −3.7 + 16i along b and −0.23 + 17i along c. Depending on the polarisation, it reflects 44% along a, 55% along b and 51% along c, a contrast of 11 points.", "The absorption of a small sphere of it in water has no strong, clear peak between 0.5 and 5 eV, but rises to 65 μm² per μm³ by 5 eV. The sphere's plasmon needs ε₁ near −3.5 and a small ε₂.", "From 2.44 eV to 5.20 eV, ε₁ is negative for one polarisation and positive for another, and that is the widest of several such stretches. But to count as hyperbolic it has to be larger in size than ε₂ in both, and no such range is 0.05 eV wide. Within that stretch it comes nearest at 4.60 eV, where ε is −1.1 + 8.3i along a, −1.8 + 6.4i along b and 1.1 + 5.8i along c.", "The remaining notes are on the crystal's structure and ground state.", "The crystal lies 50 meV per atom above another structure of this formula, one from our own calculations in space group Cmcm."]}, "run_times": {"this_property": ["r²SCAN single point with independent-particle optics (16 atoms, 240 k-points, 120-point k-mesh for the optics, 245 bands, k·p interpolation between the k-points): 37 s on 16 vCPUs (AMD EPYC)."]}}